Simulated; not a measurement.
{"step": "Al(N(CH3)2)2I* → Al(N(CH3)2)2* + I*", "face": "γ-TiAl(110)", "about": "Part of a network of reactions for the thermal atomic layer deposition of TiAl on itself. The slab was cut from the crystal at rev-vdW-DF2's lattice (a = 2.808, c = 4.064 Å), and is 8.4 Å thick, with its lowest 57% of atoms held and Al outermost. Its indices are those of the usual four-atom cell, whose a is √2 times that one. In rev-vdW-DF2 it had the lowest surface energy, by only 1 to 3%, of 8 endings of 5 low-index faces that aren't polar, each in its smallest cell, at chemical potentials midway between those of the film's equilibria with its two neighbouring solids. In rev-vdW-DF2's tests of this slab with Cl, CO and an adatom, a finer k-mesh than the energies' moved an energy of adsorption by up to 0.02 eV (1.3%), a wider cell (where the site was the same) by 0.02 eV (1.4%), and more held layers by 0.09 eV (6.0%), where the percentages are of those energies' mean size. The film is taken to be this form of the crystal, though it may grow in another, or be amorphous. The clean slab has no moment in rev-vdW-DF2, but r²SCAN+rVV10 has a magnetic state that is 5 meV an atom lower, which isn't used.", "method": "Plane-wave PAW DFT in our DFT code. rev-vdW-DF2 made the structures and vibrations, from starts that learned potentials proposed, and r²SCAN+rVV10, optB88-vdW and RPBE are single points on those structures. optB88-vdW is close kin to rev-vdW-DF2, so their agreement shows little, and RPBE has no dispersion, so it binds large fragments too weakly. A star marks what is adsorbed. Each fragment is alone in its cell on a clean face, where a film that grows is crowded and rough. Energies are electronic, with no zero-point energy unless they say so. The slab is Al48Ti36, with its lowest 48 atoms held, in a cell of 1.37 nm² by 27.5 Å, with a dipole correction. Its k-mesh is 2×2 shifted for structures and 3×3 for energies, which are extrapolated from a Gaussian smearing of 0.2 eV. Each energy had a search for lower electronic states. rev-vdW-DF2's also tested for a magnet, and the other methods have spin only where it found one. Wavenumbers are with the slab held still, so by the reduced mass the stretch of a bond to one of its atoms is too low, by up to about half where that atom is much the lighter. Reactants and products are each at their lowest found, and apart, from runs that aren't among those timed here. Free molecules and solids were relaxed in rev-vdW-DF2 too, in cells and meshes of their own, and each method has one cutoff for them and the slab. Atoms count as bonded within 1.22 times the sum of their covalent radii plus 0.1 Å, and hollows of different stacking aren't told apart.", "search": "The learned potential PET-MAD began 18 scans and 40 guesses with the bonds half made, and refined the lowest, which it also tried at 24 other places. Another learned potential climbed from 32 copies of the lowest tops. DFT tried 2 of the lowest paths, and a lower one may exist. Moves between sites and conformers are taken to be faster than the step. One calculator jumped between all these structures, which is the likely cause of any warning on its trajectory's energy.", "known_errors": ["Against 15 barriers of small molecules on Ru, Rh, Ir and NiAl, derived from measurements (three are those of functionals that match molecular beams, one of them RPBE), the mean absolute error was 0.41 eV (46% of the mean size) in rev-vdW-DF2, 0.50 (55%) in r²SCAN+rVV10, 0.35 (39%) in optB88-vdW and 0.16 (18%) in RPBE. On average rev-vdW-DF2 put the 7 from the gas 0.56 eV (77%) too low, the 5 splittings on the surface 0.29 eV (31%) too low and the 3 recombinations 0.28 eV (22%) too high. In rev-vdW-DF2, 29 differences between them of over 0.2 eV (0.87 on average) were 58% off, and 86% had the right sign. So rev-vdW-DF2 missed our pass mark (0.2 eV and 25%, with differences under 50% off and 85% right in sign). RPBE met it. Trends between faces are barely tested. No measured case had a halogen, a precursor or a large ligand, or was on Mo or a silicide.", "In all 26 whole reactions that were checked against tabulated enthalpies (of metal halides, carbonyls and RuO₄), all four methods put the way from the gaseous precursor to the film too far uphill, by a mean 1.6 to 1.9 eV a molecule (47% to 57% of the mean size). Their spread doesn't show this error, and how it's shared among the steps is unknown.", "A random 162 steps were searched again on PET-MAD alone, about three times as hard and from another seed. In rev-vdW-DF2 its top was over 0.1 eV lower (about 14% of a typical barrier) in 24, and that much higher in 11. Only 10 of the lower ones were converged saddles that lead to the products, and those were at most 0.5 eV lower.", "As a test of the program alone, VASP made r²SCAN+rVV10 single points on the same structures for 1099 steps of smaller fragments without spin. Its barriers differed from our DFT code's by a mean 0.004 eV (0.6% of their mean size), and by at most 0.03."], "outcome": "The top is a saddle that was converged on DFT's forces, with a negative curvature along its mode. DFT relaxations from its two sides gave the structures before and after it. Those could stop at 0.05 eV/Å, so either may be a shelf and no true minimum.", "top_above_the_reactants_eV": {"rev-vdW-DF2": 0.22, "r²SCAN+rVV10": 0.27, "optB88-vdW": 0.25, "RPBE": 0.21, "range": "0.06 eV, 25% of their mean size (0.05 eV without RPBE)"}, "top_above_the_free_molecule_eV": {"rev-vdW-DF2": -2.69, "r²SCAN+rVV10": -2.83, "optB88-vdW": -2.7, "RPBE": -1.19, "range": "1.64 eV, 70% of their mean size (0.14 eV without RPBE)", "signs": "agree"}, "reaction_energy_eV": {"rev-vdW-DF2": 0.16, "r²SCAN+rVV10": 0.2, "optB88-vdW": 0.19, "RPBE": -0.03, "range": "0.23 eV, 159% of their mean size (0.04 eV without RPBE)", "signs": "too near zero to tell"}, "rates": {"about": "By transition-state theory, at kT/h over the highest in free energy of the top and the two sides, with no tunnelling, diffusion or count of equivalent paths. Where two fragments meet, a constant is per site, and is to be multiplied by both coverages. The adsorbate's atoms vibrate harmonically on a rigid slab, with imaginary modes and those under 50 cm⁻¹ raised to that, which understates the entropy of what is loosely bound.", "°C": [200, 300, 400], "forward": {"rev-vdW-DF2_zero_point_change_to_the_top_eV": -0.03, "rev-vdW-DF2_prefactor_over_the_top_at_300_°C_per_s": "3.0e+12", "log10_rate_constant_per_s": {"rev-vdW-DF2": [10.3, 10.7, 11.0], "r²SCAN+rVV10": [9.9, 10.4, 10.7], "optB88-vdW": [10.0, 10.5, 10.8], "RPBE": [10.5, 10.9, 11.1], "range": [0.6, 0.5, 0.4], "range_without_RPBE": [0.4, 0.3, 0.3]}}, "backward": {"rev-vdW-DF2_zero_point_change_to_the_top_eV": 0.01, "rev-vdW-DF2_prefactor_over_the_top_at_300_°C_per_s": "5.3e+11", "log10_rate_constant_per_s": {"rev-vdW-DF2": [10.9, 11.0, 11.1], "r²SCAN+rVV10": [10.9, 11.0, 11.1], "optB88-vdW": [11.0, 11.1, 11.2], "RPBE": [9.0, 9.5, 9.8], "range": [2.0, 1.6, 1.4], "range_without_RPBE": [0.1, 0.1, 0.1]}}, "from_the_gas": {"about": "Of an ideal gas that is trapped at every collision, and then either leaves or takes this step, on 15 sites a nm².", "collisions_per_site_and_s_at_10_Pa": [5200.0, 4700.0, 4400.0], "log10_chance_per_collision": {"rev-vdW-DF2": [0.0, 0.0, 0.0], "r²SCAN+rVV10": [0.0, 0.0, 0.0], "optB88-vdW": [0.0, 0.0, 0.0], "RPBE": [0.0, 0.0, 0.0], "range": [0.0, 0.0, 0.0], "range_without_RPBE": [0.0, 0.0, 0.0]}}}, "in_rev-vdW-DF2": {"apart": {"Al(N(CH3)2)2I*": "Al to 4 Al and 1 Ti; N to 1 Al (×2)", "Al(N(CH3)2)2*": "Al to 4 Al and 1 Ti; N to 1 Al (×2)", "I*": "I to 2 Al"}, "along_the_path": {"before": {"eV_against_the_top_on_the_structures_mesh": -0.01, "parting_Al1–I20_Å": 2.88, "bonded": "Al to 3 Al and 1 Ti; N to 1 Al (×2); I to 1 Al"}, "top": {"eV_against_the_top_on_the_structures_mesh": 0.0, "parting_Al1–I20_Å": 3.16, "bonded": "Al to 4 Al and 1 Ti; N to 1 Al (×2); I to 2 Al"}, "after": {"eV_against_the_top_on_the_structures_mesh": -0.03, "parting_Al1–I20_Å": 3.87, "bonded": "Al to 4 Al and 1 Ti; N to 1 Al (×2); I to 2 Al"}}, "at_the_top": {"bonds_to_the_slab_Å": {"Al1–Ti(s)": [2.68], "Al1–Al(s)": [2.7, 2.76, 2.82, 3.14], "N6–Al(s)": [2.09], "N15–Al(s)": [2.1], "I20–Al(s)": [2.92, 3.12]}, "own_bonds_Å": {"Al1–N6": 2.0, "C2–N6": 1.48, "N6–C7": 1.48, "Al1–N15": 1.98, "C11–N15": 1.48, "N15–C16": 1.48, "Al1–I20": 3.16}, "bader_charge_e": -1.3, "bader_charges_e": {"Al1": 1.16, "C2": 0.29, "N6": -1.49, "C7": 0.29, "C11": 0.29, "N15": -1.5, "C16": 0.3, "I20": -0.65}, "work_function_eV": {"clean": 4.29, "with_it": 3.77}, "d_band_centre_of_the_bonded_atoms_when_clean_eV": 1.13, "largest_move_of_a_slab_atom_Å": 0.23, "wavenumbers_cm-1": "16i 37 75 90 93 122 134 163 174 186 193 200 242 250 272 279 286 308 349 366 402 424 490 517 879 881 1013 1015 1073 1074 1086 1090 1133 1133 1198 1198 1381 1384 1406 1411 1413 1419 1430 1432 1434 1438 1446 1451 2883 2887 2896 2898 2938 2951 2953 2953 2957 2978 3010 3023", "structure_Å": "Al1 0.00 0.00 1.38; C2 -0.34 2.56 2.75; H3 0.51 2.81 2.10; H4 -0.96 3.46 2.85; H5 0.03 2.28 3.75; N6 -1.13 1.45 2.16; C7 -2.29 1.20 3.05; H8 -2.84 2.15 3.19; H9 -1.97 0.83 4.03; H10 -2.97 0.47 2.60; C11 1.68 -1.98 2.96; H12 1.24 -1.85 3.96; H13 1.12 -2.77 2.44; H14 2.73 -2.32 3.08; N15 1.65 -0.72 2.19; C16 2.46 0.27 2.93; H17 2.06 0.42 3.95; H18 3.51 -0.07 3.01; H19 2.47 1.24 2.42; I20 -1.83 -2.24 2.66; Ti(s) 0.11 0.32 -1.28; Al(s) 2.27 -1.04 0.21; Al(s) -2.02 -1.10 -0.02; Al(s) 2.16 1.76 -0.08; Al(s) -1.85 1.78 0.22; Al(s) -1.90 -3.87 0.01"}}, "notes": ["No barrier was sought between the gas and its adsorbed state."], "run_times": ["a search for a fragment's poses with the learned potential PET-MAD (104 atoms): 1,008 s on 16 vCPUs (Intel Xeon).", "a search for a step's saddles with the learned potential PET-MAD (104 atoms): 886 s on 16 vCPUs (AMD EPYC).", "rev-vdW-DF2 search for a saddle and its ends in our DFT code, with the learned potential PET-MAD choosing the steps (104 atoms): 361 s on 16 vCPUs (AMD EPYC).", "rev-vdW-DF2 relaxation of a slab in our DFT code (84 atoms): 24 s on 16 vCPUs (AMD EPYC).", "rev-vdW-DF2 single point on a slab in our DFT code, with a search for lower electronic states, 3 runs (84 to 104 atoms): 22 to 339 s each on 16 vCPUs (AMD EPYC).", "r²SCAN+rVV10 single point on a slab in our DFT code, with a search for lower electronic states, 2 runs (84 to 104 atoms): 122 to 351 s each on 16 vCPUs (AMD EPYC, Intel Xeon).", "optB88-vdW single point on a slab in our DFT code, with a search for lower electronic states, 2 runs (84 to 104 atoms): 37 to 57 s each on 16 vCPUs (AMD EPYC).", "RPBE single point on a slab in our DFT code, with a search for lower electronic states, 2 runs (84 to 104 atoms): 27 to 53 s each on 16 vCPUs (AMD EPYC).", "searches for saddles and their ends with a learned potential, and not DFT (104 atoms): 24 s on one shared H100.", "rev-vdW-DF2 force constants of an adsorbate by finite differences in our DFT code, 4 runs (104 atoms): 595 to 1,834 s each on 16 vCPUs (AMD EPYC, Intel Xeon)."]}